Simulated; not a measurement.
{"material": "Li(110) on SrF₂(111) (fluorite structure)", "family": "metal films on oxides and halides", "design": {"metal": "Li(110)", "substrate": "SrF2(111)"}, "interface": "Li(110) on SrF₂(111) (fluorite structure)", "metal_structure": "bcc", "model": "A clean film on a clean face, at 0 K. It is strained to a common cell with at least six of its atoms to a layer, and never to a smaller one or a multiple of that, even where the two lattices match, so it usually meets the face at many different sites. The work of adhesion is the work to part them, or twice the metal's surface energy if that is less. The contact angle follows from it by the Young–Dupré equation.", "method": "r²SCAN+rVV10 with PAW at 450 eV, in the DFT code. The learned potential PET-MAD searched for the face's reconstruction and the film's placing, and DFT relaxed the lowest that it found, with the ceramic's lower half held and the film's outer layers rigid. There is no dipole correction. Each material's crystal and surface energy, and an insulator's band edges, were calculated once beforehand, and aren't among this design's timed runs.", "check_against_measurements": {"summary": "The work of adhesion was compared with published wetting, mostly read at second hand (Harding 1970, Ogino 1973, Li 1992, Gladkikh 2015, and others). Nearly all is of liquid drops, whose works were divided by 0.78, the median ratio of the liquids' measured tensions to the calculated surface energies. On 46 pairs, changes were 0.73 J/m² off, against 0.84 for predicting none, but changes of substrate alone were no better than predicting none, and Fe, Co and Ni on silica came out about 1 J/m² too low. So the least change is supported only for a change of metal. A single contact angle, fitted to all pairs, does better, at 0.60. Pairs that reacted in the laboratory were left out, though some are allowed here, such as Ti on MgO. The angle was not scored, and the height and the barrier are unchecked. Three pairs that were found later, on Y₂O₃ and BaTiO₃, were missed by 0.4 to 0.6 J/m², and leave those figures nearly as they are. Only 16 of the listed crystals were compared, so the rest are unchecked, as are films of Sb, Bi and compounds.", "properties": {"work of adhesion": {"bar": "missed, with an error in a change of 0.73 J/m² where at most 0.45 was allowed, and 73% of signs right where 80% were needed", "least_change_taken_as_resolved": "0.8 J/m²"}}, "failed": {"a work of adhesion's change between two substrates": "an error in a change of 0.68 J/m², against a bar of 0.45 and 0.60 for predicting no change"}}, "caution": "Some of these results are doubtful; see the notes after them.", "work_of_adhesion_J_per_m2": 0.45, "work_to_part_J_per_m2": 0.45, "work_to_part_before_sides_relax_J_per_m2": 0.71, "work_to_part_by_PET_MAD_J_per_m2": 0.53, "given_back_as_sides_relax_J_per_m2": {"film": 0.21, "ceramic": 0.05}, "contact_angle_degrees": 100, "metal_surface_energy_J_per_m2": 0.55, "ceramic_surface_energy_mean_of_both_faces_J_per_m2": 0.53, "first_layer_above_highest_ceramic_atom_angstrom": 2.26, "first_layer_to_nearest_ceramic_atom": {"Li–F": {"least_angstrom": 1.86, "mean_angstrom": 2.63, "film_atoms": 12, "film_atoms_near_the_least": 7, "near_means_within_angstrom": 0.35}, "Li–Sr": {"least_angstrom": 3.3, "mean_angstrom": 3.67, "film_atoms": 12, "film_atoms_near_the_least": 7, "near_means_within_angstrom": 0.35}}, "in_the_top_angstrom_of_a_cell_of_the_bare_face": "1 F and 1 Sr", "area_angstrom2": 100.7, "film_principal_strains": [0.0159, -0.0323], "angle_as_laid_between_film_shortest_in_plane_bond_and_face_shortest_repeat_degrees": 23.4, "k_mesh": [4, 2, 1], "electron_barrier_with_HSE06_edges_eV": 1.56, "ceramic_HSE06_gap_on_its_mesh_eV": 9.11, "barrier_range_over_the_middle_atoms_eV": 0.38, "barrier_definition": "The bulk's HSE06 conduction edge, lined up on the electrostatic potential at the slab's middle atoms, less the slab's r²SCAN+rVV10 Fermi level. The range is the span of those atoms' line-ups. That span is between single sites of a thin, relaxed slab, and isn't the mean's error. In 173 test designs the innermost atoms alone moved the mean by at most about 0.25 eV.", "bulk_HSE06_and_r2SCAN_edges_seconds_on_16_CPUs": 8, "structure_relaxed_by_PET_MAD": {"cell_angstrom": [[6.113, 3.529, 0.0], [-10.188, 10.588, 0.0], [0.0, 0.0, 29.044]], "elements": ["F", "F", "F", "F", "F", "F", "F", "Sr", "Sr", "Sr", "Sr", "Sr", "Sr", "Sr", "F", "F", "F", "F", "F", "F", "F", "F", "F", "F", "F", "F", "F", "F", "Sr", "Sr", "Sr", "Sr", "Sr", "Sr", "Sr", "F", "F", "F", "F", "F", "F", "F", "F", "F", "F", "F", "F", "F", "F", "Sr", "Sr", "Sr", "Sr", "Sr", "Sr", "Sr", "F", "F", "F", "F", "F", "F", "F", "Li", "Li", "Li", "Li", "Li", "Li", "Li", "Li", "Li", "Li", "Li", "Li", "Li", "Li", "Li", "Li", "Li", "Li", "Li", "Li", "Li", "Li", "Li", "Li", "Li", "Li", "Li", "Li", "Li", "Li", "Li", "Li", "Li", "Li", "Li", "Li", "Li", "Li", "Li", "Li", "Li", "Li", "Li", "Li", "Li", "Li", "Li", "Li"], "positions_angstrom": [[-8.144, 9.411, 5.5], [0.007, 9.411, 5.5], [-4.069, 9.411, 5.5], [2.044, 5.882, 5.5], [-2.031, 5.882, 5.5], [-6.106, 12.94, 5.5], [0.007, 2.352, 5.5], [-4.071, 11.764, 6.324], [-2.033, 8.235, 6.324], [-6.109, 8.235, 6.324], [0.004, 4.706, 6.324], [-4.071, 4.706, 6.324], [-8.146, 11.764, 6.324], [4.08, 4.706, 6.324], [-6.108, 10.589, 7.172], [-4.07, 7.059, 7.172], [-2.032, 10.589, 7.172], [-2.032, 3.53, 7.172], [0.005, 7.059, 7.172], [-10.183, 10.589, 7.172], [2.043, 3.53, 7.172], [-4.074, 11.764, 8.812], [-2.036, 8.234, 8.812], [-6.111, 8.234, 8.812], [0.002, 4.705, 8.812], [-4.074, 4.705, 8.812], [-8.149, 11.764, 8.812], [4.077, 4.705, 8.812], [-6.113, 10.588, 9.662], [-4.075, 7.059, 9.662], [-2.038, 10.588, 9.662], [-2.038, 3.529, 9.662], [-0.0, 7.059, 9.662], [0.0, 0.0, 9.662], [2.038, 3.529, 9.662], [-8.135, 9.419, 10.562], [0.015, 9.413, 10.561], [-4.084, 9.407, 10.634], [2.037, 5.867, 10.568], [-2.052, 5.89, 10.567], [-6.121, 12.932, 10.633], [0.01, 2.364, 10.558], [-6.065, 10.613, 12.339], [-4.071, 7.08, 12.298], [-2.04, 10.559, 12.25], [-2.069, 3.541, 12.218], [-0.007, 7.028, 12.22], [-4.1, 14.131, 12.245], [2.06, 3.526, 12.296], [-8.117, 9.433, 12.963], [0.017, 9.392, 12.965], [-4.054, 9.417, 13.137], [2.022, 5.853, 12.988], [-2.074, 5.886, 12.986], [-6.096, 12.958, 13.134], [-0.008, 2.38, 12.962], [-3.937, 11.846, 14.034], [-1.861, 8.185, 14.096], [-6.206, 8.138, 14.048], [-0.128, 4.733, 14.058], [-4.116, 4.589, 14.056], [-8.275, 11.736, 14.041], [4.131, 4.885, 14.082], [1.861, 3.93, 16.646], [1.582, 1.097, 15.853], [-0.612, 4.889, 15.829], [-1.752, 1.801, 15.864], [4.45, 2.736, 16.993], [-3.507, 9.587, 17.005], [-3.834, 6.732, 16.627], [1.903, 7.62, 15.834], [-6.16, 10.542, 16.736], [-6.443, 7.865, 15.857], [-1.334, 8.15, 15.876], [-3.568, 12.082, 15.8], [3.259, 5.004, 18.755], [2.664, 1.884, 18.771], [0.521, 6.095, 18.381], [-0.03, 3.179, 18.538], [-0.053, 0.42, 18.648], [-1.649, 10.194, 18.715], [-2.16, 7.284, 18.738], [-2.576, 4.4, 18.354], [-4.554, 11.475, 18.871], [-5.128, 8.366, 18.767], [-5.34, 5.378, 18.552], [-7.951, 9.437, 18.455], [1.683, 4.016, 21.088], [1.344, 1.075, 21.088], [-1.034, 5.193, 21.088], [-1.373, 2.252, 21.088], [4.4, 2.84, 21.088], [-3.411, 9.31, 21.088], [-3.751, 6.369, 21.088], [2.023, 6.958, 21.088], [-6.128, 10.487, 21.088], [-6.468, 7.546, 21.088], [-0.694, 8.134, 21.088], [-3.071, 12.251, 21.088], [3.211, 4.899, 23.544], [2.872, 1.958, 23.544], [0.494, 6.075, 23.544], [0.155, 3.134, 23.544], [-0.185, 0.193, 23.544], [-1.883, 10.193, 23.544], [-2.222, 7.252, 23.544], [-2.562, 4.31, 23.544], [-4.6, 11.369, 23.544], [-4.939, 8.428, 23.544], [-5.279, 5.487, 23.544], [-7.656, 9.604, 23.544]]}, "structure_relaxed_by_DFT": {"cell_angstrom": [[6.113, 3.529, 0.0], [-10.188, 10.588, 0.0], [0.0, 0.0, 29.044]], "elements": ["F", "F", "F", "F", "F", "F", "F", "Sr", "Sr", "Sr", "Sr", "Sr", "Sr", "Sr", "F", "F", "F", "F", "F", "F", "F", "F", "F", "F", "F", "F", "F", "F", "Sr", "Sr", "Sr", "Sr", "Sr", "Sr", "Sr", "F", "F", "F", "F", "F", "F", "F", "F", "F", "F", "F", "F", "F", "F", "Sr", "Sr", "Sr", "Sr", "Sr", "Sr", "Sr", "F", "F", "F", "F", "F", "F", "F", "Li", "Li", "Li", "Li", "Li", "Li", "Li", "Li", "Li", "Li", "Li", "Li", "Li", "Li", "Li", "Li", "Li", "Li", "Li", "Li", "Li", "Li", "Li", "Li", "Li", "Li", "Li", "Li", "Li", "Li", "Li", "Li", "Li", "Li", "Li", "Li", "Li", "Li", "Li", "Li", "Li", "Li", "Li", "Li", "Li", "Li", "Li", "Li"], "positions_angstrom": [[-8.144, 9.411, 5.5], [0.007, 9.411, 5.5], [-4.069, 9.411, 5.5], [2.044, 5.882, 5.5], [-2.031, 5.882, 5.5], [-6.106, 12.94, 5.5], [0.007, 2.352, 5.5], [-4.071, 11.764, 6.324], [-2.033, 8.235, 6.324], [-6.109, 8.235, 6.324], [0.004, 4.706, 6.324], [-4.071, 4.706, 6.324], [-8.146, 11.764, 6.324], [4.08, 4.706, 6.324], [-6.108, 10.589, 7.172], [-4.07, 7.059, 7.172], [-2.032, 10.589, 7.172], [-2.032, 3.53, 7.172], [0.005, 7.059, 7.172], [-10.183, 10.589, 7.172], [2.043, 3.53, 7.172], [-4.074, 11.764, 8.812], [-2.036, 8.234, 8.812], [-6.111, 8.234, 8.812], [0.002, 4.705, 8.812], [-4.074, 4.705, 8.812], [-8.149, 11.764, 8.812], [4.077, 4.705, 8.812], [-6.113, 10.588, 9.662], [-4.075, 7.059, 9.662], [-2.038, 10.588, 9.662], [-2.038, 3.529, 9.662], [0.0, 7.059, 9.662], [0.0, 0.0, 9.662], [2.038, 3.529, 9.662], [-8.138, 9.418, 10.5], [0.014, 9.407, 10.501], [-4.079, 9.403, 10.549], [2.031, 5.868, 10.509], [-2.053, 5.882, 10.509], [-6.122, 12.94, 10.548], [0.004, 2.366, 10.501], [-6.064, 10.613, 12.209], [-4.074, 7.076, 12.183], [-2.034, 10.555, 12.152], [-2.077, 3.532, 12.131], [-0.015, 7.021, 12.13], [-4.1, 14.135, 12.152], [2.054, 3.519, 12.181], [-8.103, 9.436, 12.944], [0.021, 9.39, 12.952], [-4.055, 9.412, 13.129], [2.005, 5.826, 12.981], [-2.1, 5.878, 12.982], [-6.102, 12.956, 13.126], [-0.006, 2.379, 12.953], [-3.958, 11.833, 13.832], [-1.89, 8.188, 13.895], [-6.175, 8.158, 13.849], [-0.116, 4.728, 13.852], [-4.114, 4.59, 13.851], [-8.245, 11.75, 13.841], [4.109, 4.851, 13.896], [1.905, 3.781, 16.653], [1.636, 1.06, 15.709], [-0.481, 4.847, 15.692], [-1.829, 1.737, 15.749], [4.494, 2.682, 16.935], [-3.539, 9.614, 16.929], [-3.912, 6.811, 16.65], [1.918, 7.738, 15.69], [-6.171, 10.53, 16.699], [-6.422, 7.92, 15.714], [-1.438, 8.121, 15.747], [-3.635, 12.025, 15.65], [3.251, 5.006, 18.714], [2.724, 1.851, 18.778], [0.552, 6.138, 18.208], [-0.01, 3.217, 18.558], [-0.057, 0.49, 18.559], [-1.615, 10.203, 18.597], [-2.143, 7.288, 18.697], [-2.541, 4.394, 18.192], [-4.544, 11.47, 18.849], [-5.135, 8.448, 18.778], [-5.332, 5.394, 18.556], [-8.036, 9.412, 18.316], [1.679, 4.017, 21.021], [1.339, 1.076, 21.021], [-1.038, 5.193, 21.021], [-1.378, 2.252, 21.021], [4.396, 2.84, 21.021], [-3.415, 9.31, 21.021], [-3.755, 6.369, 21.021], [2.019, 6.958, 21.021], [-6.132, 10.487, 21.021], [-6.472, 7.546, 21.021], [-0.698, 8.134, 21.021], [-3.076, 12.252, 21.021], [3.207, 4.899, 23.477], [2.868, 1.958, 23.477], [0.49, 6.075, 23.477], [0.151, 3.134, 23.477], [-0.189, 0.193, 23.477], [-1.887, 10.193, 23.477], [-2.226, 7.252, 23.477], [-2.566, 4.311, 23.477], [-4.604, 11.369, 23.477], [-4.943, 8.428, 23.477], [-5.283, 5.487, 23.477], [-7.66, 9.605, 23.477]]}, "notes_on_the_results": {"warnings": ["The first layer's atoms have moved sideways against one another by 0.5 Å in rms, so that layer has turned or rearranged under the rest of the film, and the results are for that structure. In PET-MAD this placing takes 0.53 J/m² to part, against a median of 0.52 for all 16."]}, "run_times": ["search of a film's placings with PET-MAD (111 atoms): 131 s on 16 vCPUs (AMD EPYC).", "r²SCAN+rVV10 relaxation of a slab, 5 runs (48 to 111 atoms): 27 to 233 s each on 16 vCPUs (AMD EPYC, Intel Xeon).", "r²SCAN+rVV10 levels of a slab (111 atoms): 71 s on 16 vCPUs (Intel Xeon)."]}